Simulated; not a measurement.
{"formula": "Tb4Co2C3", "space_group": "P2/m", "property": "electric field gradients and quadrupole couplings", "method": {"name": "r²SCAN", "program": "our DFT code", "known_error": "These runs use our DFT code's usual PAW data, as the ground state did."}, "notes": ["The gradients are for atoms at rest. Vzz is the tensor's principal value of largest size. A coupling is the size of eQVzz/h, for the isotope's tabulated quadrupole moment Q (Stone, IAEA, INDC(NDS)-0833, 2021). A site's number counts its element's sites in the structure's order.", "In our tests on five metals of lanthanides with 4f in the core, each relaxed in both codes, our DFT code's and VASP's gradients at atoms other than the lanthanide and Pt differed by up to a quarter, and small ones and their asymmetries by more.", "Any hyperfine field from the 4f moments of Tb is left out.", "The remaining notes are on the crystal's structure and ground state.", "Tb is calculated as trivalent, with its 4f electrons held in the core, so their moment and levels are left out. Its PAW file is pslibrary's, regenerated with an added f projector that was set by agreement with VASP.", "r²SCAN can give a metal moments that are too large, or that the real one lacks, and can choose the wrong order."], "values": {"sites": {"Tb1": {"Vzz_1e21_V_per_m2": null}, "Tb2": {"Vzz_1e21_V_per_m2": null}, "Tb3": {"Vzz_1e21_V_per_m2": null}, "Tb4": {"Vzz_1e21_V_per_m2": null}, "Co1": {"Vzz_1e21_V_per_m2": -8.46, "asymmetry": 0.11, "Vzz_axis": "along b (towards a neighbouring C)", "isotope": "59Co", "quadrupole_coupling_size_MHz": 85.9, "highest_NQR_line_MHz": 18.4}, "Co2": {"Vzz_1e21_V_per_m2": -7.67, "asymmetry": 0.08, "Vzz_axis": "towards a neighbouring C", "isotope": "59Co", "quadrupole_coupling_size_MHz": 77.9, "highest_NQR_line_MHz": 16.7}, "C1": {"Vzz_1e21_V_per_m2": 1.62, "asymmetry": 0.14}, "C2": {"Vzz_1e21_V_per_m2": -2.87, "asymmetry": 0.08}, "C3": {"Vzz_1e21_V_per_m2": -3.05, "asymmetry": 0.16}, "C4": {"Vzz_1e21_V_per_m2": -1.3, "asymmetry": 0.52}}}, "structure": {"cell": {"a": 7.131, "b": 3.619, "c": 12.961, "beta": 105.92}, "sites": [["Tb", "2m", 0.1112, 0, 0.2123], ["Tb", "2m", 0.2486, 0, 0.4979], ["Tb", "2m", 0.4036, 0, 0.775], ["Tb", "2n", 0.2394, 0.5, 0.0134], ["Co", "2n", 0.0744, 0.5, 0.6486], ["Co", "2n", 0.4215, 0.5, 0.3547], ["C", "1a", 0, 0, 0], ["C", "1h", 0.5, 0.5, 0.5], ["C", "2m", 0.0744, 0, 0.6464], ["C", "2n", 0.3483, 0.5, 0.2052]], "relaxed_in": "r²SCAN", "starting_structure": "a calculated one from the Open Quantum Materials Database"}, "ground_state": {"method": "r²SCAN", "program": "our DFT code", "energy_above_hull_meV_per_atom": 0, "magnetic_order_without_4f_moments": "ferrimagnetic"}, "notes_on_the_results": {"notes": ["In 10²¹ V/m², Vzz comes out as −16.7 (asymmetry 0.48) at Tb1, −11.0 (asymmetry 0.14) at Tb2, +24.2 (asymmetry 0.56) at Tb3 and −2.28 (asymmetry 0.36) at Tb4. That isn't given as a value, since the 4f electrons are frozen as a round shell, which leaves out their own gradient.", "At C1, C2, C3 and C4, a coarser mesh of k-points may change the gradient by up to a quarter, or by 0.04 × 10²¹ V/m² where it is small.", "The gradients are those of the magnetic state, whose order, uneven filling of the orbitals or slight distortion can give a site a gradient or an asymmetry that the structure's symmetry forbids. Where it makes a site's atoms differ, the largest is given. Vzz runs from −8.46 to −7.19 at Co1, from −7.67 to −6.61 at Co2 and from −2.28 to −1.92 at Tb4. An NQR line leaves out the hyperfine field of that order, which would split it."]}, "run_times": {"this_property": ["Our DFT code, r²SCAN single point with electric field gradients (36 atoms, 200 k-points, spin-polarised): 5.8 min on 16 vCPUs (Intel Xeon).", "Our DFT code, r²SCAN single point with electric field gradients on a coarser k-mesh as a check (36 atoms, 96 k-points, spin-polarised): 2.8 min on 16 vCPUs (Intel Xeon).", "Together these used 2.3 vCPU-hours."]}}